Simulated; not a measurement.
{"subject": "Diffusion of one Ag adatom on Mo(110) under 3% of biaxial compression", "series": ["Adatoms on Mo(110) under 3% of biaxial compression, in which the adatom changes", "Ag adatoms on Mo(110), under strain, in which the biaxial strain changes"], "substrate": "The cell has Mo₆₄ and one adatom, in 10.56 × 10.56 Å at 109°, and is 22.2 Å high. It was cut from the bcc crystal (a = 3.143 Å in r²SCAN+rVV10), with close-packed rows along x, and its lowest 32 atoms are held. The clean slab was relaxed in each semilocal method, also from one random shake, which found nothing lower by over 0.02 eV. No other reconstruction was tried, whatever the real face does.", "method": {"r²SCAN+rVV10": "Plane-wave PAW in the DFT code, with a cutoff of 450 eV (the middle of a smooth one), 3 × 3 k-points centred on Γ, Gaussian smearing of 0.15 eV extrapolated to zero, and a dipole correction. Sites and saddles were run without spin, unless a test of each found a lower magnetic state. Each site and saddle is converged to 0.03 eV/Å on DFT's own forces, and each saddle's DFT curvature along its path is negative or nearly zero, unless a doubt says otherwise. Forces had an SCF tolerance of 1e-6 eV an atom, which is looser than the default. Each energy had the default, and the program's search for lower electronic states.", "PBEsol": "Converged in the same way at its own lattice constant (-0.4%), with a cutoff of 420 eV. Its points began at r²SCAN+rVV10's, and it had no search of its own for other sites or paths.", "RPBE": "Converged in the same way at its own lattice constant (+1.0%), with a cutoff of 420 eV. Its points began at r²SCAN+rVV10's, and it had no search of its own for other sites or paths.", "search": "The learned potential PET-MAD-S v1.6.0 and then PET-OMat-S v1.0.0, corrected to this case's 10 r²SCAN+rVV10 points, proposed the structures. From 6 unlike places it found 1 site and traced 2 paths between sites, and 4 exchanges with one surface atom, of which DFT followed the lowest if it came within about 0.6 eV of the hops. Every energy here is DFT's, but which sites a saddle joins, and the stability of each point in other directions, rest on that corrected potential. An exchange that DFT didn't follow can still end far below the adatom's lowest site.", "left_out": "The energies have no zero-point or thermal part, and no spin–orbit coupling. The cell is neutral, and the surface has no defects but those named."}, "known_errors": ["No measurement on a strained, capped, alloyed or partly covered metal was compared. Against 87 measured barriers on flat faces, mostly of metals, r²SCAN+rVV10's median error is 26% (0.08 eV), more often too high than too low, which misses our mark of 20%. Between cases that share an adatom or a substrate and differ by over 0.1 eV, it has the right order in 169 of 186 pairs, with a mean error of 47% of the mean difference. The measurements have errors too, and those of different laboratories sometimes differ severalfold. On the 67 that all three have, the median errors are 25% in r²SCAN+rVV10, 26% in PBEsol and 19% in RPBE.", "Against 26 measured adsorption energies of metal atoms, nearly all on metals, r²SCAN+rVV10's median error is 26% (0.53 eV; always guessing the measured median gives 15%), and it binds too strongly in 21. That misses our mark of 10%.", "A harder search from other starts, begun on another potential, was made for 24 random cases of this sort. It changed none of 31 barriers by over 0.03 eV, and 2 more had a value in only one of the searches. Rearranged structures are only met by chance, and it met one over 0.1 eV below the usual search's lowest in 1 of those cases. In one its lowest site was 1.6 eV (20%) higher.", "In 15 random cases on flat metals, two more layers with a finer k-mesh and more vacuum changed barriers by a mean of 0.01 eV (2% of their mean size) and at most 0.03 eV, and adsorption energies by a mean of 0.04 eV (1% or less of their mean size) and at most 0.14 eV. In 1 case the larger cell gave no barrier. In one more the two cells' lowest sites were unlike structures, 2.8 eV apart.", "In 11 random cases on flat metals, a wider cell changed barriers by a mean of 0.01 eV (3% of their mean size) and at most 0.07 eV, and adsorption energies by a mean of 0.04 eV (1% of their mean size) and at most 0.11 eV. In one more the two cells' lowest sites were unlike structures, 1.1 eV apart."], "meanings": "An adsorption energy is from the clean slab and the free atom, and is negative where the atom binds. A barrier for hopping is the highest saddle on the lowest route that was found from the adatom's lowest site to a copy of it, less that site's energy. A structure counts as rearranged, and not as a site, if an atom of the slab has left its place, or if the adatom lies over 2 Å below where it would touch the slab from above (by covalent radii).", "energies_eV": {"barrier for hopping, in the easiest direction": {"r²SCAN+rVV10": 0.175, "PBEsol": 0.179, "RPBE": 0.131}, "adsorption energy": {"r²SCAN+rVV10": -3.077, "PBEsol": -3.049, "RPBE": -2.265}}, "agreement_between_methods": ["The barrier for hopping spans 0.048 eV among these 3 methods, or 30% of their mean size.", "The adsorption energy spans 0.812 eV among these 3 methods, or 29% of their mean size.", "They agree on the sign of each energy that more than one of them gives."], "rates_per_second": {"about": "At 25, 100, 250 and 400 °C, for crossing one copy of that saddle from the site that its barrier counts from, by transition-state theory with no tunnelling or recrossing. Every method takes r²SCAN+rVV10's prefactors, which treat the adatom alone, on a held slab, as a quantum harmonic oscillator. The prefactors haven't been checked against measurements, and an error of 0.1 eV in a barrier changes a rate 49-fold at 25 °C and 5.6-fold at 400 °C.", "hopping, in the easiest direction": {"prefactor": "7.5e11, 7.5e11, 7.5e11, 7.5e11 (from vibrations of 0.7, 2.0 and 3.9 THz at the site, and 1.9 and 4.0 THz across the saddle)", "note": "The barrier is under 3 kT from 250 °C in RPBE. The motion is then no longer by separate hops, and the rate is only a scale.", "r²SCAN+rVV10": "8.2e8, 3.2e9, 1.5e10, 3.7e10", "PBEsol": "7.0e8, 2.9e9, 1.4e10, 3.4e10", "RPBE": "4.6e9, 1.3e10, 4.1e10, 7.8e10", "fastest_over_slowest": "6.5, 4.4, 2.9, 2.3"}}, "routes_in_r²SCAN+rVV10": {"barrier for hopping, in the easiest direction": "Routes of this height span the whole plane. On the corrected potential one of them has 1 move, of 2.6 Å, and advances by (2.6, 0.0) Å."}, "sites_and_saddles_in_r²SCAN+rVV10": {"lowest site": {"place": "a long bridge (the lattice's own site)", "nearest_neighbours_A": "2 Mo at 2.74, 1 Mo at 3.07, 1 Mo at 3.08", "height_over_the_clean_slab's_outermost_atom_A": 2.23, "most_displaced_atom_of_the_slab": "Mo, by 0.04 Å", "adatom's_Bader_charge_e": -0.21, "adatom's_Hirshfeld_moment_muB": 0.0, "change_in_the_work_function_eV": -0.4, "atoms_around_the_adatom_A": "Ag 0.00 0.00 0.00; Mo -0.89 -1.27 -2.26; Mo 0.90 1.27 -2.26; Mo -1.76 1.24 -2.19; Mo 1.76 -1.25 -2.19; Mo -3.52 -1.24 -2.23; Mo 0.00 3.73 -2.23; Mo 0.00 -3.74 -2.23; Mo 3.53 1.24 -2.23"}, "saddle of the hop": {"energy_over_the_lowest_site_eV": 0.175, "place": "a short bridge", "nearest_neighbours_A": "1 Mo at 2.70, 1 Mo at 2.71", "height_over_the_clean_slab's_outermost_atom_A": 2.32, "most_displaced_atom_of_the_slab": "Mo, by 0.05 Å", "adatom's_Bader_charge_e": -0.18, "adatom's_Hirshfeld_moment_muB": 0.0, "change_in_the_work_function_eV": -0.42, "adatom's_rough_share_of_the_motion_along_the_path": 0.99, "atoms_around_the_adatom_A": "Ag 0.00 0.00 0.00; Mo 0.46 -1.27 -2.34; Mo -0.47 1.28 -2.34; Mo 2.18 1.23 -2.29; Mo -2.19 -1.23 -2.29; Mo 3.09 -1.25 -2.30; Mo -3.09 1.25 -2.30"}}, "clean_surface": {"work_function_eV": {"r²SCAN+rVV10": 4.89, "PBEsol": 4.84, "RPBE": 4.56}, "top_layer's_d_band_centre_from_the_Fermi_level_eV": {"r²SCAN+rVV10": {"Mo": -0.26}}}, "free_atom": {"moment_muB": {"r²SCAN+rVV10": 1.0, "PBEsol": 1.0, "RPBE": 1.0}}, "run_times": ["r²SCAN+rVV10 relaxation of a bulk metal in the DFT code (1 atoms): 9 s on 8 vCPUs (AMD EPYC).", "r²SCAN+rVV10 relaxation of a clean slab (64 atoms): 352 s on 16 vCPUs (AMD EPYC).", "search for sites and paths on the learned potential PET-MAD-S v1.6.0 (65 atoms): 239 s on 8 vCPUs (AMD EPYC).", "r²SCAN+rVV10 single points that steer the search in the DFT code, 2 runs (65 atoms): 12 to 18 s each on one H100.", "search for sites and paths on the learned potential PET-OMat-S v1.0.0, corrected to the DFT points so far, 2 runs (65 atoms): 137 to 237 s each on 8 vCPUs (AMD EPYC).", "r²SCAN+rVV10 points that settle a minimum, and its search for lower states, in the DFT code (65 atoms): 53 s on one H100.", "r²SCAN+rVV10 points that settle a saddle, and its search for lower states, in the DFT code (65 atoms): 37 s on one H100.", "r²SCAN+rVV10 single point of a clean slab, with the search for lower states, in the DFT code (64 atoms): 392 s on 16 vCPUs (AMD EPYC).", "r²SCAN+rVV10 states of a free atom in the DFT code (1 atoms): 28 s on 8 vCPUs (AMD EPYC).", "r²SCAN+rVV10 single points for the adatom's vibrations in the DFT code, 2 runs (65 atoms): 20 to 22 s each on one H100.", "PBEsol relaxation of a bulk metal in the DFT code (1 atoms): 7 s on 8 vCPUs (AMD EPYC).", "PBEsol relaxation of a clean slab, 2 runs (64 atoms): 20 to 343 s each on 16 vCPUs (AMD EPYC).", "PBEsol single point of a clean slab, with the search for lower states, in the DFT code (64 atoms): 270 s on 16 vCPUs (AMD EPYC).", "PBEsol states of a free atom in the DFT code (1 atoms): 9 s on 8 vCPUs (AMD EPYC).", "PBEsol points that settle a minimum, and its search for lower states, in the DFT code (65 atoms): 24 s on one H100.", "PBEsol points that settle a saddle, and its search for lower states, in the DFT code (65 atoms): 48 s on one H100.", "RPBE relaxation of a bulk metal in the DFT code (1 atoms): 7 s on 8 vCPUs (AMD EPYC).", "RPBE relaxation of a clean slab, 2 runs (64 atoms): 24 to 250 s each on 16 vCPUs (AMD EPYC).", "RPBE single point of a clean slab, with the search for lower states, in the DFT code (64 atoms): 292 s on 16 vCPUs (AMD EPYC).", "RPBE states of a free atom in the DFT code (1 atoms): 10 s on 8 vCPUs (AMD EPYC).", "RPBE points that settle a minimum, and its search for lower states, in the DFT code (65 atoms): 29 s on one H100.", "RPBE points that settle a saddle, and its search for lower states, in the DFT code (65 atoms): 29 s on one H100."]}